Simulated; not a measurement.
{"step": "RuO2* → RuO* + O*", "face": "Ru(10-15)", "about": "Part of a network of reactions for the thermal atomic layer deposition of Ru on itself. The slab was cut from the crystal at rev-vdW-DF2's lattice (a = 2.711, c = 4.276 Å), and is 7.2 Å thick, with its lowest 50% of atoms held. It has narrow (0001) terraces, between steps of both close-packed sorts. In rev-vdW-DF2's tests of this slab with Cl, CO and an adatom, a finer k-mesh than the energies' moved an energy of adsorption by up to 0.01 eV (0.6%), a wider cell (where the site was the same) by 0.01 eV (0.6%), and more held layers by 0.13 eV (7.0%), where the percentages are of those energies' mean size.", "method": "Plane-wave PAW DFT in our DFT code. rev-vdW-DF2 made the structures and vibrations, from starts that learned potentials proposed, and r²SCAN+rVV10, optB88-vdW and RPBE are single points on those structures. optB88-vdW is close kin to rev-vdW-DF2, so their agreement shows little, and RPBE has no dispersion, so it binds large fragments too weakly. A star marks what is adsorbed. Each fragment is alone in its cell on a clean face, where a film that grows is crowded and rough. Energies are electronic, with no zero-point energy unless they say so. The slab is Ru80, with its lowest 40 atoms held, in a cell of 1.35 nm² by 22.5 Å, with a dipole correction. Its k-mesh is 2×2 shifted for structures and 3×3 for energies, which are extrapolated from a Gaussian smearing of 0.2 eV. Each energy had a search for lower electronic states. rev-vdW-DF2's also tested for a magnet, and the other methods have spin only where it found one. Wavenumbers are with the slab held still, so by the reduced mass the stretch of a bond to one of its atoms is too low, by up to about half where that atom is much the lighter. Reactants and products are each at their lowest found, and apart, from runs that aren't among those timed here. Free molecules and solids were relaxed in rev-vdW-DF2 too, in cells and meshes of their own, and each method has one cutoff for them and the slab. Atoms count as bonded within 1.22 times the sum of their covalent radii plus 0.1 Å, and hollows of different stacking aren't told apart.", "search": "The learned potential PET-MAD began 18 scans and 40 guesses with the bonds half made, and refined the lowest, which it also tried at 24 other places. Another learned potential climbed from 32 copies of the lowest tops. DFT tried 2 of the lowest paths, and a lower one may exist. Moves between sites and conformers are taken to be faster than the step. One calculator jumped between all these structures, which is the likely cause of any warning on its trajectory's energy.", "known_errors": ["Against 15 barriers of small molecules on Ru, Rh, Ir and NiAl, derived from measurements (three are those of functionals that match molecular beams, one of them RPBE), the mean absolute error was 0.41 eV (46% of the mean size) in rev-vdW-DF2, 0.50 (55%) in r²SCAN+rVV10, 0.35 (39%) in optB88-vdW and 0.16 (18%) in RPBE. On average rev-vdW-DF2 put the 7 from the gas 0.56 eV (77%) too low, the 5 splittings on the surface 0.29 eV (31%) too low and the 3 recombinations 0.28 eV (22%) too high. In rev-vdW-DF2, 29 differences between them of over 0.2 eV (0.87 on average) were 58% off, and 86% had the right sign. So rev-vdW-DF2 missed our pass mark (0.2 eV and 25%, with differences under 50% off and 85% right in sign). RPBE met it. Trends between faces are barely tested. No measured case had a halogen, a precursor or a large ligand, or was on Mo or a silicide.", "In all 26 whole reactions that were checked against tabulated enthalpies (of metal halides, carbonyls and RuO₄), all four methods put the way from the gaseous precursor to the film too far uphill, by a mean 1.6 to 1.9 eV a molecule (47% to 57% of the mean size). Their spread doesn't show this error, and how it's shared among the steps is unknown.", "A random 162 steps were searched again on PET-MAD alone, about three times as hard and from another seed. In rev-vdW-DF2 its top was over 0.1 eV lower (about 14% of a typical barrier) in 24, and that much higher in 11. Only 10 of the lower ones were converged saddles that lead to the products, and those were at most 0.5 eV lower.", "As a test of the program alone, VASP made r²SCAN+rVV10 single points on the same structures for 1099 steps of smaller fragments without spin. Its barriers differed from our DFT code's by a mean 0.004 eV (0.6% of their mean size), and by at most 0.03."], "outcome": "The top is a saddle that was converged on DFT's forces, with a negative curvature along its mode. DFT relaxations from its two sides gave the structures before and after it. Those could stop at 0.05 eV/Å, so either may be a shelf and no true minimum.", "top_above_the_reactants_eV": {"rev-vdW-DF2": 0.34, "r²SCAN+rVV10": 0.37, "optB88-vdW": 0.34, "RPBE": 0.41, "range": "0.07 eV, 19% of their mean size (0.03 eV without RPBE)"}, "top_above_the_free_molecule_eV": {"rev-vdW-DF2": -6.22, "r²SCAN+rVV10": -6.71, "optB88-vdW": -6.09, "RPBE": -4.76, "range": "1.95 eV, 33% of their mean size (0.62 eV without RPBE)", "signs": "agree"}, "reaction_energy_eV": {"rev-vdW-DF2": -0.58, "r²SCAN+rVV10": -0.63, "optB88-vdW": -0.56, "RPBE": -0.62, "range": "0.07 eV, 12% of their mean size (0.07 eV without RPBE)", "signs": "agree"}, "rates": {"about": "By transition-state theory, at kT/h over the highest in free energy of the top and the two sides, with no tunnelling, diffusion or count of equivalent paths. Where two fragments meet, a constant is per site, and is to be multiplied by both coverages. The adsorbate's atoms vibrate harmonically on a rigid slab, with imaginary modes and those under 50 cm⁻¹ raised to that, which understates the entropy of what is loosely bound.", "°C": [200, 300, 400], "forward": {"rev-vdW-DF2_zero_point_change_to_the_top_eV": -0.02, "rev-vdW-DF2_prefactor_over_the_top_at_300_°C_per_s": "3.4e+12", "log10_rate_constant_per_s": {"rev-vdW-DF2": [9.1, 9.7, 10.2], "r²SCAN+rVV10": [8.8, 9.5, 9.9], "optB88-vdW": [9.1, 9.8, 10.2], "RPBE": [8.4, 9.2, 9.7], "range": [0.7, 0.6, 0.5], "range_without_RPBE": [0.3, 0.3, 0.3]}}, "backward": {"rev-vdW-DF2_zero_point_change_to_the_top_eV": -0.02, "rev-vdW-DF2_prefactor_over_the_top_at_300_°C_per_s": "5.5e+12", "log10_rate_constant_per_s": {"rev-vdW-DF2": [3.2, 4.9, 6.1], "r²SCAN+rVV10": [2.3, 4.1, 5.4], "optB88-vdW": [3.4, 5.0, 6.2], "RPBE": [2.1, 4.0, 5.3], "range": [1.3, 1.0, 0.9], "range_without_RPBE": [1.1, 0.9, 0.8]}}, "from_the_gas": {"about": "Of an ideal gas that is trapped at every collision, and then either leaves or takes this step, on 15 sites a nm².", "collisions_per_site_and_s_at_10_Pa": [7000.0, 6400.0, 5900.0], "log10_chance_per_collision": {"rev-vdW-DF2": [0.0, 0.0, 0.0], "r²SCAN+rVV10": [0.0, 0.0, 0.0], "optB88-vdW": [0.0, 0.0, 0.0], "RPBE": [0.0, 0.0, 0.0], "range": [0.0, 0.0, 0.0], "range_without_RPBE": [0.0, 0.0, 0.0]}}}, "in_rev-vdW-DF2": {"apart": {"RuO2*": "Ru to 5 Ru; O to 2 Ru; O to 1 Ru", "RuO*": "Ru to 5 Ru; O to 2 Ru", "O*": "O to 2 Ru"}, "along_the_path": {"before": {"eV_against_the_top_on_the_structures_mesh": -0.2, "parting_Ru1–O3_Å": 1.95, "bonded": "Ru to 5 Ru; O to 2 Ru (×2)"}, "top": {"eV_against_the_top_on_the_structures_mesh": 0.0, "parting_Ru1–O3_Å": 2.39, "bonded": "Ru to 5 Ru; O to 2 Ru (×2)"}, "after": {"eV_against_the_top_on_the_structures_mesh": -0.21, "parting_Ru1–O3_Å": 3.08, "bonded": "Ru to 5 Ru; O to 2 Ru; O to 3 Ru"}}, "at_the_top": {"bonds_to_the_slab_Å": {"Ru1–Ru(s)": [2.49, 2.54, 2.54, 2.56, 2.62], "O2–Ru(s)": [2.06, 2.06], "O3–Ru(s)": [2.0, 2.07]}, "own_bonds_Å": {"Ru1–O2": 2.01, "Ru1–O3": 2.39}, "bader_charge_e": -1.31, "bader_charges_e": {"Ru1": 0.43, "O2": -0.85, "O3": -0.88}, "work_function_eV": {"clean": 4.87, "with_it": 5.1}, "d_band_centre_of_the_bonded_atoms_when_clean_eV": -1.46, "largest_move_of_a_slab_atom_Å": 0.17, "wavenumbers_cm-1": "185i 146 168 200 277 292 320 486 557", "structure_Å": "Ru1 0.00 0.00 0.56; O2 1.78 0.14 1.49; O3 -2.18 0.95 0.80; Ru(s) 0.09 -1.51 -1.49; Ru(s) -0.19 1.33 -1.53; Ru(s) -2.27 -0.36 -0.70; Ru(s) 2.21 -1.14 -0.06; Ru(s) 1.99 1.44 -0.09; Ru(s) -2.52 2.34 -0.70"}}, "notes": ["No barrier was sought between the gas and its adsorbed state."], "run_times": ["a search for a fragment's poses with the learned potential PET-MAD (83 atoms): 521 s on 16 vCPUs (AMD EPYC).", "a search for a step's saddles with the learned potential PET-MAD (83 atoms): 592 s on 16 vCPUs (AMD EPYC).", "rev-vdW-DF2 search for a saddle and its ends in our DFT code, with the learned potential PET-MAD choosing the steps (83 atoms): 710 s on 16 vCPUs (AMD EPYC).", "rev-vdW-DF2 relaxation of a slab in our DFT code (80 atoms): 45 s on 16 vCPUs (AMD EPYC).", "rev-vdW-DF2 single point on a slab in our DFT code, with a search for lower electronic states, 3 runs (80 to 83 atoms): 29 to 529 s each on 16 vCPUs (AMD EPYC).", "r²SCAN+rVV10 single point on a slab in our DFT code, with a search for lower electronic states, 2 runs (80 to 83 atoms): 156 to 175 s each on 16 vCPUs (AMD EPYC).", "optB88-vdW single point on a slab in our DFT code, with a search for lower electronic states, 2 runs (80 to 83 atoms): 49 to 54 s each on 16 vCPUs (AMD EPYC).", "RPBE single point on a slab in our DFT code, with a search for lower electronic states, 2 runs (80 to 83 atoms): 37 to 54 s each on 16 vCPUs (AMD EPYC).", "searches for saddles and their ends with a learned potential, and not DFT (83 atoms): 29 s on one shared H100.", "rev-vdW-DF2 force constants of an adsorbate by finite differences in our DFT code (83 atoms): 465 s on 16 vCPUs (AMD EPYC)."]}